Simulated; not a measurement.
{"formula": "ZnGeN2", "space_group": "Pna2_1", "property": "the gap and the moments in a hybrid functional", "method": {"name": "a hybrid functional, starting from the crystal as relaxed in r²SCAN", "program": "dft", "settings": {"hybrid": "r2SCANh"}, "run_in": "r²SCANh", "as_run": ["The DFT code calculated the crystal as relaxed in r²SCAN, with no atom moved, in r²SCANh, which has 10% exact exchange at every range, with the rest of exchange and correlation from r²SCAN."], "in_general": "Bands and any moments are made self-consistent in the hybrid from the ground state's magnetic order, with atoms held and without spin–orbit coupling. The less a crystal screens, the more exact exchange it needs. In our tests against 125 nonmagnetic solids' measured gaps, HSE06 was mostly nearer where PBE0 gave under 5 eV, which averaged 0.5 too wide. PBE0 was nearer above. Beyond 6.5 eV both fell short. The DFT code gives the levels and the moments, and our own scripts find the band edges among them."}, "notes": ["The DFT code calculated the crystal as relaxed in r²SCAN, with no atom moved, in r²SCANh, which has 10% exact exchange at every range, with the rest of exchange and correlation from r²SCAN."], "structure": {"cell": {"a": 5.447, "b": 6.425, "c": 5.188}, "sites": [["Zn", "4a", 0.0837, 0.1246, 0], ["Ge", "4a", 0.0767, 0.6254, 0.0008], ["N", "4a", 0.0661, 0.61, 0.3595], ["N", "4a", 0.0979, 0.1403, 0.3929]], "relaxed_in": "r²SCAN", "starting_structure": "a measured one from the Crystallography Open Database"}, "values": {"band_gap_by_r²SCANh_in_eV": 3.06}, "notes_on_the_results": {"notes": ["Band gap (r²SCANh): 3.06 eV, direct, at Γ. r²SCAN's own gap is 2.30 eV, and direct."]}, "run_times": {"this_calculation": ["r²SCANh single point with band energies (16 atoms, 54 k-points, bands at 3 k-points): 26 s on 16 vCPUs (AMD EPYC)."]}}